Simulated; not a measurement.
{"step": "cyclo[CH2CH2CH2CHCH]* → cyclo[CH2CH2CHCHCH]* + H*", "face": "PtSi(011)", "about": "Part of a network of reactions for the thermal atomic layer deposition of PtSi on itself. The slab was cut from the crystal at rev-vdW-DF2's lattice (a = 5.657, b = 3.626, c = 5.967 Å), and is 8.2 Å thick, with its lowest 50% of atoms held and Si outermost. In rev-vdW-DF2 it had the lowest surface energy of 37 endings of 9 low-index faces that aren't polar, each in its smallest cell, at chemical potentials midway between those of the film's equilibria with its two neighbouring solids. In rev-vdW-DF2's tests of this slab with Cl, CO and an adatom, a finer k-mesh than the energies' moved an energy of adsorption by up to 0.02 eV (1.4%), and more held layers by 0.11 eV (9.7%), where the percentages are of those energies' mean size.", "method": "Plane-wave PAW DFT in our DFT code. rev-vdW-DF2 made the structures and vibrations, from starts that learned potentials proposed, and r²SCAN+rVV10, optB88-vdW and RPBE are single points on those structures. optB88-vdW is close kin to rev-vdW-DF2, so their agreement shows little, and RPBE has no dispersion, so it binds large fragments too weakly. A star marks what is adsorbed. Each fragment is alone in its cell on a clean face, where a film that grows is crowded and rough. Energies are electronic, with no zero-point energy unless they say so. The slab is Pt48Si48, with its lowest 48 atoms held, in a cell of 1.58 nm² by 25 Å, with a dipole correction. Its k-mesh is 2×2 shifted for structures and 2×2 shifted for energies, which are extrapolated from a Gaussian smearing of 0.2 eV. Each energy had a search for lower electronic states. rev-vdW-DF2's also tested for a magnet, and the other methods have spin only where it found one. Wavenumbers are with the slab held still, so by the reduced mass the stretch of a bond to one of its atoms is too low, by up to about half where that atom is much the lighter. Reactants and products are each at their lowest found, and apart, from runs that aren't among those timed here. Free molecules and solids were relaxed in rev-vdW-DF2 too, in cells and meshes of their own, and each method has one cutoff for them and the slab. Atoms count as bonded within 1.22 times the sum of their covalent radii plus 0.1 Å, and hollows of different stacking aren't told apart.", "search": "The learned potential PET-MAD began 18 scans and 40 guesses with the bonds half made, and refined the lowest, which it also tried at 24 other places. Another learned potential climbed from 32 copies of the lowest tops. A second search began from a low pose of cyclo[CH2CH2CH2CHCH]* that DFT had relaxed, and DFT also tried pulling that apart. DFT tried 3 of the lowest paths, and a lower one may exist. Moves between sites and conformers are taken to be faster than the step. One calculator jumped between all these structures, which is the likely cause of any warning on its trajectory's energy.", "known_errors": ["Against 15 barriers of small molecules on Ru, Rh, Ir and NiAl, derived from measurements (three are those of functionals that match molecular beams, one of them RPBE), the mean absolute error was 0.41 eV (46% of the mean size) in rev-vdW-DF2, 0.50 (55%) in r²SCAN+rVV10, 0.35 (39%) in optB88-vdW and 0.16 (18%) in RPBE. On average rev-vdW-DF2 put the 7 from the gas 0.56 eV (77%) too low, the 5 splittings on the surface 0.29 eV (31%) too low and the 3 recombinations 0.28 eV (22%) too high. In rev-vdW-DF2, 29 differences between them of over 0.2 eV (0.87 on average) were 58% off, and 86% had the right sign. So rev-vdW-DF2 missed our pass mark (0.2 eV and 25%, with differences under 50% off and 85% right in sign). RPBE met it. Trends between faces are barely tested. No measured case had a halogen, a precursor or a large ligand, or was on Mo or a silicide.", "A random 162 steps were searched again on PET-MAD alone, about three times as hard and from another seed. In rev-vdW-DF2 its top was over 0.1 eV lower (about 14% of a typical barrier) in 24, and that much higher in 11. Only 10 of the lower ones were converged saddles that lead to the products, and those were at most 0.5 eV lower.", "As a test of the program alone, VASP made r²SCAN+rVV10 single points on the same structures for 1099 steps of smaller fragments without spin. Its barriers differed from our DFT code's by a mean 0.004 eV (0.6% of their mean size), and by at most 0.03."], "outcome": "On the lowest proposed path DFT found no saddle, and its start relaxed straight to the products. The top is no stationary point: DFT relaxed it with its reacting coordinates held where PET-MAD's path was highest, and with springs on any other bond within the adsorbate that was about to part.", "top_above_the_reactants_eV": {"rev-vdW-DF2": 1.12, "r²SCAN+rVV10": 1.21, "optB88-vdW": 1.14, "RPBE": 1.13, "range": "0.09 eV, 8% of their mean size (0.09 eV without RPBE)"}, "top_above_the_free_molecule_eV": {"rev-vdW-DF2": -0.72, "r²SCAN+rVV10": -0.96, "optB88-vdW": -0.71, "RPBE": 0.2, "range": "1.16 eV, 179% of their mean size (0.25 eV without RPBE)", "signs": "differ, but only by RPBE's"}, "reaction_energy_eV": {"rev-vdW-DF2": -0.07, "r²SCAN+rVV10": -0.21, "optB88-vdW": 0.01, "RPBE": 0.03, "range": "0.24 eV, of values near zero (0.22 eV without RPBE)", "signs": "too near zero to tell"}, "rates": {"about": "By transition-state theory, at kT/h over the highest in free energy of the top and the two sides, with no tunnelling, diffusion or count of equivalent paths. Where two fragments meet, a constant is per site, and is to be multiplied by both coverages. The adsorbate's atoms vibrate harmonically on a rigid slab, with imaginary modes and those under 50 cm⁻¹ raised to that, which understates the entropy of what is loosely bound.", "°C": [200, 300, 400], "forward": {"rev-vdW-DF2_zero_point_change_to_the_top_eV": -0.12, "rev-vdW-DF2_prefactor_over_the_top_at_300_°C_per_s": "7.6e+12", "log10_rate_constant_per_s": {"rev-vdW-DF2": [2.2, 4.1, 5.5], "r²SCAN+rVV10": [1.2, 3.3, 4.8], "optB88-vdW": [2.0, 3.9, 5.3], "RPBE": [2.1, 4.1, 5.4], "range": [1.0, 0.8, 0.7], "range_without_RPBE": [1.0, 0.8, 0.7]}}, "backward": {"rev-vdW-DF2_zero_point_change_to_the_top_eV": 0.0, "rev-vdW-DF2_prefactor_over_the_top_at_300_°C_per_s": "2.2e+13", "log10_rate_constant_per_s": {"rev-vdW-DF2": [0.6, 2.9, 4.5], "r²SCAN+rVV10": [-1.9, 0.8, 2.7], "optB88-vdW": [1.3, 3.4, 4.9], "RPBE": [1.7, 3.8, 5.2], "range": [3.6, 3.0, 2.5], "range_without_RPBE": [3.2, 2.6, 2.2]}}, "from_the_gas": {"about": "Of an ideal gas that is trapped at every collision, and then either leaves or takes this step, on 15 sites a nm².", "collisions_per_site_and_s_at_10_Pa": [9800.0, 8900.0, 8200.0], "log10_chance_per_collision": {"rev-vdW-DF2": [0.0, 0.0, -0.1], "r²SCAN+rVV10": [0.0, 0.0, 0.0], "optB88-vdW": [0.0, 0.0, -0.1], "RPBE": [-7.0, -6.6, -6.3], "range": [7.0, 6.6, 6.3], "range_without_RPBE": [0.0, 0.0, 0.1]}}}, "in_rev-vdW-DF2": {"apart": {"cyclo[CH2CH2CH2CHCH]*": "C to 1 Si (×2)", "cyclo[CH2CH2CHCHCH]*": "C to 1 Pt; C to 1 Si (×2)", "H*": "H to 1 Si"}, "along_the_path": {"top": {"eV_against_the_top_on_the_structures_mesh": 0.0, "parting_C5–H7_Å": 1.2, "bonded": "C to 1 Si"}, "after": {"eV_against_the_top_on_the_structures_mesh": -0.82, "parting_C5–H7_Å": 2.9, "bonded": "C to 1 Si; H to 1 Si"}}, "at_the_top": {"bonds_to_the_slab_Å": {"C1–Si(s)": [1.99]}, "own_bonds_Å": {"C1–C3": 1.45, "C3–C5": 1.44, "C5–H7": 1.2, "C5–C8": 1.54, "C1–C11": 1.53, "C8–C11": 1.55}, "bader_charge_e": -0.33, "bader_charges_e": {"C1": -0.51, "C3": -0.05, "C5": -0.03, "C8": 0.03, "C11": 0.04}, "work_function_eV": {"clean": 5.07, "with_it": 4.41}, "largest_move_of_a_slab_atom_Å": 0.07, "wavenumbers_cm-1": "42 64 93 135 204 216 324 406 611 662 742 759 828 868 875 915 973 989 1025 1035 1055 1155 1188 1213 1242 1254 1277 1318 1357 1425 1441 1770 2909 2941 2965 2985 2990 3002 3107", "structure_Å": "C1 0.00 0.00 1.90; H2 0.47 0.98 2.07; C3 -1.37 -0.14 2.36; H4 -2.09 0.68 2.38; C5 -1.69 -1.51 2.64; H6 -2.41 -1.67 3.46; H7 -2.33 -1.94 1.73; C8 -0.36 -2.29 2.67; H9 -0.35 -3.05 1.86; H10 -0.22 -2.83 3.61; C11 0.75 -1.23 2.42; H12 1.53 -1.59 1.74; H13 1.24 -0.96 3.37; Si(s) -0.27 0.08 -0.07"}}, "notes": ["Another path has a saddle in rev-vdW-DF2, at +0.37 eV from this top.", "No barrier was sought between the gas and its adsorbed state."], "run_times": ["a search for a fragment's poses with the learned potential PET-MAD (109 atoms): 582 s on 16 vCPUs (AMD EPYC).", "a search for a step's saddles with the learned potential PET-MAD, 2 runs (109 atoms): 1,520 to 1,681 s each on 16 vCPUs (AMD EPYC, Intel Xeon).", "rev-vdW-DF2 search for a saddle and its ends in our DFT code, with the learned potential PET-MAD choosing the steps, 4 runs (109 atoms): 160 to 5,766 s each on 16 vCPUs (AMD EPYC, Intel Xeon).", "rev-vdW-DF2 relaxation of a slab in our DFT code (96 atoms): 43 s on 16 vCPUs (AMD EPYC).", "rev-vdW-DF2 single point on a slab in our DFT code, with a search for lower electronic states, 3 runs (96 to 109 atoms): 25 to 926 s each on 16 vCPUs (AMD EPYC, Intel Xeon).", "r²SCAN+rVV10 single point on a slab in our DFT code, with a search for lower electronic states, 2 runs (96 to 109 atoms): 137 to 410 s each on 16 vCPUs (AMD EPYC, Intel Xeon).", "optB88-vdW single point on a slab in our DFT code, with a search for lower electronic states, 2 runs (96 to 109 atoms): 42 to 59 s each on 16 vCPUs (AMD EPYC).", "RPBE single point on a slab in our DFT code, with a search for lower electronic states, 2 runs (96 to 109 atoms): 25 to 31 s each on 16 vCPUs (AMD EPYC).", "searches for saddles and their ends with a learned potential, and not DFT (109 atoms): 10 s on one shared H100.", "rev-vdW-DF2 force constants of an adsorbate by finite differences in our DFT code, 3 runs (109 atoms): 596 to 1,163 s each on 16 vCPUs (AMD EPYC)."]}